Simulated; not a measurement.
{"formula": "Y2CrMnSi2C", "space_group": "Cm", "property": "magnetic ordering temperature, exchange couplings and magnons", "method": {"name": "r²SCAN linear response, with a classical Monte Carlo", "program": "The DFT code and UppASD 6.0.2"}, "notes": ["The spins are turned slightly, with all the electrons free to relax, and the energy is mapped on E = −Σ J e·e over pairs of unit vectors, so a positive J favours parallel spins.", "In a ferrimagnet the Curie–Weiss temperature describes only the susceptibility far above the transition, and says little about the transition itself.", "The Curie–Weiss temperature is much rougher than an ordering temperature, and can have the wrong sign where couplings compete.", "A coupling's neighbours are the number of such pairs that an atom of its first site has, on average.", "The remaining notes are on the crystal's structure and ground state.", "r²SCAN puts the magnetic metals Cr, Fe and Co too low in energy beside many of their compounds, so one that has been made can seem unstable, most of all where that element is among its competing phases.", "r²SCAN can give a metal moments that are too large, or that the real one lacks, and can choose the wrong order."], "values": {"curie_temperature_K": 741, "mean_field_temperature_K": 968, "curie_weiss_temperature_K": -441, "model_keeps_the_order": true, "magnon_bandwidth_meV": 307, "mean_spins_with_what_they_induce_μB": {"Cr": 2.05, "Mn": 2.4}, "chief_couplings": [{"pair": "Cr–Mn", "distance_Å": 2.72, "neighbours": 2, "spins": "opposed", "J_meV": -46.5}, {"pair": "Cr–Mn", "distance_Å": 3.83, "neighbours": 1, "spins": "opposed", "J_meV": -2.1}, {"pair": "Cr–Mn", "distance_Å": 5.41, "neighbours": 2, "spins": "opposed", "J_meV": -16.0}, {"pair": "Cr–Mn", "distance_Å": 5.64, "neighbours": 2, "spins": "opposed", "J_meV": -7.8}, {"pair": "Cr–Mn", "distance_Å": 6.53, "neighbours": 1, "spins": "opposed", "J_meV": -17.8}, {"pair": "Cr–Mn", "distance_Å": 6.67, "neighbours": 2, "spins": "opposed", "J_meV": -12.9}, {"pair": "Cr–Cr", "distance_Å": 3.82, "neighbours": 2, "spins": "parallel", "J_meV": 25.1}, {"pair": "Mn–Mn", "distance_Å": 3.82, "neighbours": 2, "spins": "parallel", "J_meV": 29.1}]}, "structure": {"cell": {"a": 10.852, "b": 3.815, "c": 7.024, "beta": 127.37}, "sites": [["Y", "2a", 0, 0, 0], ["Y", "2a", 0.1377, 0, 0.5794], ["Cr", "2a", 0.3645, 0, 0.2056], ["Mn", "2a", 0.7724, 0, 0.3719], ["Si", "2a", 0.4295, 0, 0.6127], ["Si", "2a", 0.7056, 0, 0.9645], ["C", "2a", 0.567, 0, 0.2895]], "relaxed_in": "r²SCAN", "starting_structure": "a calculated one from the Open Quantum Materials Database"}, "ground_state": {"method": "r²SCAN", "program": "dft", "energy_above_hull_meV_per_atom": 3, "magnetic_order": "ferrimagnetic"}, "notes_on_the_results": {"notes": ["In this calculation it is a metal.", "All of one atom's couplings add up to: Cr +253, Mn +247 meV. In such a sum each counts as positive where it favours this order. The model fades them out between 12 and 24 Å, and each sum is of the faded ones, though the chief couplings are given whole. In the model, parallel spins lie 183 meV per spin above this order, with the structure held.", "In the model this order is stable against every small turn, so no spiral, canting or other order lies lower.", "The magnons are from linear spin-wave theory without anisotropy, and the long waves' energy doesn't go as the square of their wavevector, so no stiffness is given for them. The higher magnons would be broadened by the electrons' spin flips.", "The response is on a k-mesh of 756 points, with a smearing of 0.1 eV.", "A metal's distant couplings converge slowly. In our test on 142 metals of up to 16 atoms, by the force theorem, a k-mesh 1.5 times as fine, with the couplings faded out by 36 Å, changed the mean-field temperature by a median 1%. It changed those stiffnesses and magnon speeds that we would give as values by a median 3%, and one in ten by over 14%, and it reversed the order's stability against small turns in 9 of the metals."]}, "run_times": {"this_property": ["r²SCAN single point (7 atoms, 144 k-points, spin-polarised, light settings): 14 s on 4 vCPUs (AMD EPYC).", "r²SCAN single point with exchange couplings (7 atoms, 756 k-points, spin-polarised): 7.5 min on 16 vCPUs (Intel Xeon).", "UppASD, classical Heisenberg Monte Carlo temperature scan with the model's ground state and spin waves (2 spins and 1,013 couplings per cell, supercells of some thousands of spins): 8.3 min on 2 vCPUs (AMD EPYC).", "Together these used 2.3 vCPU-hours."]}}